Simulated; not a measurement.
{"formula": "CsTl2F3", "space_group": "Pmc2_1", "property": "effective masses", "method": {"name": "r²SCAN+rVV10 without spin–orbit coupling or phonons, as the bare bands' conductivity masses, averaged over each edge's carriers at 300 K", "program": "The DFT code and BoltzTraP2 26.3.1", "known_error": "In our tests against HSE06 with spin–orbit coupling, r²SCAN's mean masses were 8% off for the electrons of 12 semiconductors and 13% off for the holes of nine, which were mostly too light."}, "notes": ["The layers lie in the ac plane.", "A carrier's mass is the harmonic mean over directions.", "The distance to the next band is the least at one k-point, among the states within 0.1 eV of the edge.", "Spin–orbit coupling on its heavy atoms can change the masses markedly.", "Coordinates of k are in the reciprocal axes of the conventional cell.", "The remaining notes are on the crystal's structure and ground state.", "Without spin–orbit coupling, the gap in r²SCAN+rVV10 of a halide of Tl or Pb is typically about 10% too narrow.", "With spin–orbit coupling a gap in r²SCAN+rVV10 is usually too narrow, so it needn't be nearer the real one than the gap without."], "caution": "The crystal's structure or ground state is in some doubt; see the notes after the results.", "values": {"electron_mass_mₑ": 0.53, "electron_masses_by_direction_mₑ": {"along c": 0.25, "along a": 0.66, "along b": 7.4}, "electron_mass_within_layers_mₑ": 0.36, "electron_density_of_states_mass_mₑ": 0.91, "effective_density_of_conduction_states_at_300_K_per_cm3": 2.2e+19, "conduction_bottom_at": "zone-boundary point k = (0, 0.5, 0)", "distance_to_the_next_conduction_band_eV": 0.58, "hole_mass_mₑ": 1.3, "hole_masses_by_direction_mₑ": {"along c": 0.61, "along a": 2.1, "along b": 6.8}, "hole_mass_within_layers_mₑ": 0.95, "hole_density_of_states_mass_mₑ": 2.7, "effective_density_of_valence_states_at_300_K_per_cm3": 1.1e+20, "valence_top_at": "near k = (0.21, 0, 0)", "distance_to_the_next_valence_band_eV": 0.73}, "structure": {"cell": {"a": 3.666, "b": 10.257, "c": 7.396}, "sites": [["Cs", "2a", 0, 0.0251, 0], ["Tl", "2a", 0, 0.3238, 0.3196], ["Tl", "2b", 0.5, 0.3639, 0.7731], ["F", "2a", 0, 0.3284, -0.0061], ["F", "2b", 0.5, 0.168, 0.2697], ["F", "2b", 0.5, 0.1438, 0.7272]], "relaxed_in": "r²SCAN+rVV10", "starting_structure": "a calculated one from the Alexandria database"}, "ground_state": {"method": "r²SCAN+rVV10", "program": "dft", "energy_above_hull_meV_per_atom": 35, "magnetic_order": "none"}, "notes_on_the_results": {"notes": ["The remaining notes are on the crystal's structure and ground state.", "The crystal's relaxation moved far from the starting structure."]}, "run_times": {"this_property": ["r²SCAN+rVV10 single point with band energies, 6 runs (12 atoms, 40 k-points): from 8 s (bands at 46 k-points) to 40 s (bands at 320 k-points) on 16 vCPUs (Intel Xeon), summing to 1.9 min.", "BoltzTraP2, band interpolation and Boltzmann transport (12 atoms, 3 bands, 741 irreducible k-points): 14 s on 4 vCPUs (AMD EPYC).", "Together these used 32 vCPU-minutes."]}}